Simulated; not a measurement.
{"material": "amorphous Si₀.₇Al₀.₃O₁.₈₅ on GaN", "family": "amorphous insulators on GaN and silicon carbide", "design": {"channel": "GaN", "host": "Si", "guest": "Al", "share": 0.3, "nitrogen": 0}, "what": "one periodic stack of amorphous Si₀.₇Al₀.₃O₁.₈₅ and GaN(0001), with two interfaces", "formula": "Al12Ga120H18N120O83Si28", "method": "Quenched from the melt with the learned potential PET-MAD, and partly relaxed in r²SCAN with the channel's inner planes held. The barriers use this stack's line-up, HSE06 edges for the channel, and dielectric-dependent PBE0 edges for the vibrating glass. The channel is two mirrored halves, whose backs are capped with hydrogen and face each other across a gap.", "check_against_measurements": {"summary": "Barriers for holes were compared with 18 photoemission values from three groups, mostly of simple oxides on GaN. A change of insulator within one group's values was 0.63 eV off, against 1.03 eV for predicting no change, but among the metal oxides alone it was hardly better than predicting no change. Barriers for electrons failed the same check (1.6 eV off, no better than no change), and oxynitrides, the interface's own dipole and the other properties are unchecked.", "properties": {"barrier for holes": {"bar": "missed, with an error in a change of 0.63 eV, where 0.5 was allowed and predicting no change gives 1.03", "least_change_taken_as_resolved": "0.65 eV"}}, "failed": {"barrier for electrons": "an error in a change of 1.63 eV, against a bar of 0.50 and 1.60 for predicting no change"}}, "caveats": ["The hybrid's gaps of these glasses can miss those of real films by about 2 eV either way. Silica's is 9.9 eV against a measured 8.9 (Afanas'ev and Stesmans, 2000), and MgO's barriers on GaN are 2.3 eV for holes and 0.1 for electrons, against a measured 1.2 and 2.8 (Supardan and colleagues, 2019)."], "caution": "Some of these results are doubtful; see the notes after them.", "against_photoemission": "This very pair wasn't compared. In the check's SiO₂ on GaN, the barrier for holes is within 0.1 eV of the median of 2 series of measurements (whose values span 1.2 eV). This design may miss by another amount.", "quench_ps": 13.8, "barriers_ev": {"electrons": 3.823, "holes": 1.962}, "r2scan_gap_at_one_k_point_ev": 1.994, "largest_force_left_ev_angstrom": 0.235, "structure_from_learned_potential": {"lattice_angstrom": [[9.567, 5.524, 0.0], [-9.567, 5.524, 0.0], [0.0, 0.0, 46.09]], "sites_fractional": [["Ga", 0.9919, 0.4956, 0.6072], ["Ga", 0.156, 0.8237, 0.6108], ["Ga", 0.9781, 0.9846, 0.6133], ["Ga", 0.1543, 0.3245, 0.6092], ["Ga", 0.3234, 0.6594, 0.6103], ["Ga", 0.3206, 0.1587, 0.6035], ["Ga", 0.4941, 0.499, 0.6048], ["Ga", 0.6693, 0.8337, 0.6093], ["Ga", 0.4939, 0.9961, 0.6081], ["Ga", 0.6646, 0.3267, 0.6069], ["Ga", 0.8167, 0.6548, 0.6106], ["Ga", 0.8275, 0.1621, 0.6069], ["N", 0.1634, 0.6633, 0.594], ["N", 0.3231, 0.9927, 0.5955], ["N", 0.1568, 0.1598, 0.5945], ["N", 0.3247, 0.4939, 0.596], ["N", 0.4947, 0.8259, 0.5971], ["N", 0.4928, 0.3281, 0.5965], ["N", 0.6572, 0.6605, 0.5933], ["N", 0.8305, 0.9993, 0.5933], ["N", 0.6588, 0.1609, 0.5925], ["N", 0.8251, 0.4957, 0.5938], ["N", 0.988, 0.8236, 0.5975], ["N", 0.9934, 0.3305, 0.594], ["Ga", 0.1665, 0.6666, 0.5525], ["Ga", 0.3318, 0.9975, 0.5522], ["Ga", 0.1634, 0.1655, 0.5524], ["Ga", 0.331, 0.4995, 0.5525], ["Ga", 0.4998, 0.8318, 0.5534], ["Ga", 0.5002, 0.333, 0.5517], ["Ga", 0.6671, 0.6672, 0.5517], ["Ga", 0.8342, 0.0002, 0.5522], ["Ga", 0.6665, 0.1659, 0.5515], ["Ga", 0.8331, 0.5006, 0.5522], ["Ga", 0.9984, 0.8328, 0.5542], ["Ga", 0.9989, 0.333, 0.5522], ["N", 0.0, 0.5, 0.5385], ["N", 0.1667, 0.8333, 0.5385], ["N", 0.0, 0.0, 0.5385], ["N", 0.1667, 0.3333, 0.5385], ["N", 0.3333, 0.6667, 0.5385], ["N", 0.3333, 0.1667, 0.5385], ["N", 0.5, 0.5, 0.5385], ["N", 0.6667, 0.8333, 0.5385], ["N", 0.5, 0.0, 0.5385], ["N", 0.6667, 0.3333, 0.5385], ["N", 0.8333, 0.6667, 0.5385], ["N", 0.8333, 0.1667, 0.5385], ["Ga", 0.0, 0.5, 0.4961], ["Ga", 0.1667, 0.8333, 0.4961], ["Ga", 0.0, 0.0, 0.4961], ["Ga", 0.1667, 0.3333, 0.4961], ["Ga", 0.3333, 0.6667, 0.4961], ["Ga", 0.3333, 0.1667, 0.4961], ["Ga", 0.5, 0.5, 0.4961], ["Ga", 0.6667, 0.8333, 0.4961], ["Ga", 0.5, 0.0, 0.4961], ["Ga", 0.6667, 0.3333, 0.4961], ["Ga", 0.8333, 0.6667, 0.4961], ["Ga", 0.8333, 0.1667, 0.4961], ["N", 0.1667, 0.6667, 0.4822], ["N", 0.3333, 1.0, 0.4822], ["N", 0.1667, 0.1667, 0.4822], ["N", 0.3333, 0.5, 0.4822], ["N", 0.5, 0.8333, 0.4822], ["N", 0.5, 0.3333, 0.4822], ["N", 0.6667, 0.6667, 0.4822], ["N", 0.8333, 1.0, 0.4822], ["N", 0.6667, 0.1667, 0.4822], ["N", 0.8333, 0.5, 0.4822], ["N", 0.0, 0.8333, 0.4822], ["N", 1.0, 0.3333, 0.4822], ["Ga", 0.1667, 0.6667, 0.4397], ["Ga", 0.3333, 1.0, 0.4397], ["Ga", 0.1667, 0.1667, 0.4397], ["Ga", 0.3333, 0.5, 0.4397], ["Ga", 0.5, 0.8333, 0.4397], ["Ga", 0.5, 0.3333, 0.4397], ["Ga", 0.6667, 0.6667, 0.4397], ["Ga", 0.8333, 1.0, 0.4397], ["Ga", 0.6667, 0.1667, 0.4397], ["Ga", 0.8333, 0.5, 0.4397], ["Ga", 0.0, 0.8333, 0.4397], ["Ga", 1.0, 0.3333, 0.4397], ["N", 0.0, 0.5, 0.4258], ["N", 0.1667, 0.8333, 0.4258], ["N", 0.0, 0.0, 0.4258], ["N", 0.1667, 0.3333, 0.4258], ["N", 0.3333, 0.6667, 0.4258], ["N", 0.3333, 0.1667, 0.4258], ["N", 0.5, 0.5, 0.4258], ["N", 0.6667, 0.8333, 0.4258], ["N", 0.5, 0.0, 0.4258], ["N", 0.6667, 0.3333, 0.4258], ["N", 0.8333, 0.6667, 0.4258], ["N", 0.8333, 0.1667, 0.4258], ["Ga", 0.0, 0.5, 0.3834], ["Ga", 0.1667, 0.8333, 0.3834], ["Ga", 0.0, 0.0, 0.3834], ["Ga", 0.1667, 0.3333, 0.3834], ["Ga", 0.3333, 0.6667, 0.3834], ["Ga", 0.3333, 0.1667, 0.3834], ["Ga", 0.5, 0.5, 0.3834], ["Ga", 0.6667, 0.8333, 0.3834], ["Ga", 0.5, 0.0, 0.3834], ["Ga", 0.6667, 0.3333, 0.3834], ["Ga", 0.8333, 0.6667, 0.3834], ["Ga", 0.8333, 0.1667, 0.3834], ["N", 0.1667, 0.6667, 0.3695], ["N", 0.3333, 1.0, 0.3695], ["N", 0.1667, 0.1667, 0.3695], ["N", 0.3333, 0.5, 0.3695], ["N", 0.5, 0.8333, 0.3695], ["N", 0.5, 0.3333, 0.3695], ["N", 0.6667, 0.6667, 0.3695], ["N", 0.8333, 1.0, 0.3695], ["N", 0.6667, 0.1667, 0.3695], ["N", 0.8333, 0.5, 0.3695], ["N", 0.0, 0.8333, 0.3695], ["N", 1.0, 0.3333, 0.3695], ["H", 0.3333, 1.0, 0.3473], ["H", 0.1667, 0.1667, 0.3473], ["H", 0.3333, 0.5, 0.3473], ["H", 0.5, 0.8333, 0.3473], ["H", 0.6667, 0.6667, 0.3473], ["H", 0.6667, 0.1667, 0.3473], ["H", 0.8333, 0.5, 0.3473], ["H", 0.0, 0.8333, 0.3473], ["H", 1.0, 0.3333, 0.3473], ["Ga", 0.9967, 0.4949, 0.9959], ["Ga", 0.165, 0.8302, 0.0002], ["Ga", 0.0069, 0.0048, 0.0021], ["Ga", 0.1749, 0.3424, 0.0032], ["Ga", 0.3314, 0.6756, 0.9976], ["Ga", 0.3392, 0.173, 0.0024], ["Ga", 0.5112, 0.5054, 0.0018], ["Ga", 0.6654, 0.8336, 0.0023], ["Ga", 0.4957, 0.9991, 0.9978], ["Ga", 0.6613, 0.3185, 0.9994], ["Ga", 0.8318, 0.6677, 0.0008], ["Ga", 0.8406, 0.168, 0.9982], ["N", 0.1583, 0.6634, 0.0134], ["N", 0.3295, 0.0013, 0.0133], ["N", 0.172, 0.1722, 0.015], ["N", 0.3441, 0.5083, 0.0137], ["N", 0.5002, 0.8354, 0.0148], ["N", 0.5047, 0.3344, 0.0147], ["N", 0.6732, 0.6721, 0.0166], ["N", 0.8385, 0.002, 0.0131], ["N", 0.673, 0.1605, 0.0141], ["N", 0.8282, 0.4963, 0.0118], ["N", 0.0014, 0.8343, 0.0137], ["N", 0.0042, 0.3361, 0.0135], ["Ga", 0.1654, 0.6653, 0.0557], ["Ga", 0.3334, 0.9996, 0.0562], ["Ga", 0.1677, 0.1676, 0.0573], ["Ga", 0.3359, 0.5028, 0.0562], ["Ga", 0.4992, 0.8333, 0.0563], ["Ga", 0.5015, 0.3341, 0.0569], ["Ga", 0.6678, 0.6675, 0.0576], ["Ga", 0.8335, 0.0007, 0.0561], ["Ga", 0.6674, 0.1652, 0.056], ["Ga", 0.833, 0.4993, 0.0552], ["Ga", 0.0003, 0.8328, 0.0565], ["Ga", 0.9996, 0.3342, 0.056], ["N", 0.0, 0.5, 0.0702], ["N", 0.1667, 0.8333, 0.0702], ["N", 0.0, 0.0, 0.0702], ["N", 0.1667, 0.3333, 0.0702], ["N", 0.3333, 0.6667, 0.0702], ["N", 0.3333, 0.1667, 0.0702], ["N", 0.5, 0.5, 0.0702], ["N", 0.6667, 0.8333, 0.0702], ["N", 0.5, 0.0, 0.0702], ["N", 0.6667, 0.3333, 0.0702], ["N", 0.8333, 0.6667, 0.0702], ["N", 0.8333, 0.1667, 0.0702], ["Ga", 0.0, 0.5, 0.1127], ["Ga", 0.1667, 0.8333, 0.1127], ["Ga", 0.0, 0.0, 0.1127], ["Ga", 0.1667, 0.3333, 0.1127], ["Ga", 0.3333, 0.6667, 0.1127], ["Ga", 0.3333, 0.1667, 0.1127], ["Ga", 0.5, 0.5, 0.1127], ["Ga", 0.6667, 0.8333, 0.1127], ["Ga", 0.5, 0.0, 0.1127], ["Ga", 0.6667, 0.3333, 0.1127], ["Ga", 0.8333, 0.6667, 0.1127], ["Ga", 0.8333, 0.1667, 0.1127], ["N", 0.1667, 0.6667, 0.1266], ["N", 0.3333, 1.0, 0.1266], ["N", 0.1667, 0.1667, 0.1266], ["N", 0.3333, 0.5, 0.1266], ["N", 0.5, 0.8333, 0.1266], ["N", 0.5, 0.3333, 0.1266], ["N", 0.6667, 0.6667, 0.1266], ["N", 0.8333, 1.0, 0.1266], ["N", 0.6667, 0.1667, 0.1266], ["N", 0.8333, 0.5, 0.1266], ["N", 0.0, 0.8333, 0.1266], ["N", 1.0, 0.3333, 0.1266], ["Ga", 0.1667, 0.6667, 0.169], ["Ga", 0.3333, 1.0, 0.169], ["Ga", 0.1667, 0.1667, 0.169], ["Ga", 0.3333, 0.5, 0.169], ["Ga", 0.5, 0.8333, 0.169], ["Ga", 0.5, 0.3333, 0.169], ["Ga", 0.6667, 0.6667, 0.169], ["Ga", 0.8333, 1.0, 0.169], ["Ga", 0.6667, 0.1667, 0.169], ["Ga", 0.8333, 0.5, 0.169], ["Ga", 0.0, 0.8333, 0.169], ["Ga", 1.0, 0.3333, 0.169], ["N", 0.0, 0.5, 0.1829], ["N", 0.1667, 0.8333, 0.1829], ["N", 0.0, 0.0, 0.1829], ["N", 0.1667, 0.3333, 0.1829], ["N", 0.3333, 0.6667, 0.1829], ["N", 0.3333, 0.1667, 0.1829], ["N", 0.5, 0.5, 0.1829], ["N", 0.6667, 0.8333, 0.1829], ["N", 0.5, 0.0, 0.1829], ["N", 0.6667, 0.3333, 0.1829], ["N", 0.8333, 0.6667, 0.1829], ["N", 0.8333, 0.1667, 0.1829], ["Ga", 0.0, 0.5, 0.2254], ["Ga", 0.1667, 0.8333, 0.2254], ["Ga", 0.0, 0.0, 0.2254], ["Ga", 0.1667, 0.3333, 0.2254], ["Ga", 0.3333, 0.6667, 0.2254], ["Ga", 0.3333, 0.1667, 0.2254], ["Ga", 0.5, 0.5, 0.2254], ["Ga", 0.6667, 0.8333, 0.2254], ["Ga", 0.5, 0.0, 0.2254], ["Ga", 0.6667, 0.3333, 0.2254], ["Ga", 0.8333, 0.6667, 0.2254], ["Ga", 0.8333, 0.1667, 0.2254], ["N", 0.1667, 0.6667, 0.2393], ["N", 0.3333, 1.0, 0.2393], ["N", 0.1667, 0.1667, 0.2393], ["N", 0.3333, 0.5, 0.2393], ["N", 0.5, 0.8333, 0.2393], ["N", 0.5, 0.3333, 0.2393], ["N", 0.6667, 0.6667, 0.2393], ["N", 0.8333, 1.0, 0.2393], ["N", 0.6667, 0.1667, 0.2393], ["N", 0.8333, 0.5, 0.2393], ["N", 0.0, 0.8333, 0.2393], ["N", 1.0, 0.3333, 0.2393], ["H", 0.3333, 1.0, 0.2614], ["H", 0.1667, 0.1667, 0.2614], ["H", 0.3333, 0.5, 0.2614], ["H", 0.5, 0.8333, 0.2614], ["H", 0.6667, 0.6667, 0.2614], ["H", 0.6667, 0.1667, 0.2614], ["H", 0.8333, 0.5, 0.2614], ["H", 0.0, 0.8333, 0.2614], ["H", 1.0, 0.3333, 0.2614], ["O", 0.9272, 0.918, 0.716], ["O", 0.2475, 0.6583, 0.753], ["Al", 0.0405, 0.0513, 0.8883], ["Al", 0.9536, 0.552, 0.7161], ["O", 0.9881, 0.8967, 0.9076], ["O", 0.2594, 0.8795, 0.7358], ["O", 0.3707, 0.906, 0.8032], ["O", 0.2164, 0.5585, 0.9671], ["Si", 0.8351, 0.7554, 0.7233], ["Al", 0.0009, 0.8549, 0.9418], ["O", 0.7989, 0.455, 0.7005], ["O", 0.8699, 0.7088, 0.8178], ["O", 0.1099, 0.062, 0.8546], ["O", 0.344, 0.6742, 0.8206], ["O", 0.6406, 0.6687, 0.9166], ["Si", 0.1875, 0.1756, 0.946], ["O", 0.9845, 0.3297, 0.8498], ["O", 0.0445, 0.0361, 0.6493], ["Si", 0.8733, 0.2168, 0.8737], ["O", 0.3457, 0.2101, 0.9579], ["Si", 0.8156, 0.3431, 0.7674], ["O", 0.0886, 0.9526, 0.7679], ["Si", 0.2995, 0.7878, 0.8286], ["O", 0.8403, 0.7292, 0.9596], ["O", 0.5508, 0.2352, 0.9134], ["O", 0.1343, 0.3126, 0.6478], ["Si", 0.0363, 0.056, 0.7799], ["O", 0.7692, 0.8337, 0.6409], ["O", 0.365, 0.8551, 0.8601], ["O", 0.3407, 0.5268, 0.7029], ["O", 0.1085, 0.4844, 0.7994], ["O", 0.7193, 0.1734, 0.862], ["O", 0.9533, 0.7083, 0.7297], ["Si", 0.1255, 0.6421, 0.6617], ["O", 0.5092, 0.9916, 0.7335], ["Si", 0.216, 0.4589, 0.9419], ["O", 0.7266, 0.5726, 0.6464], ["Si", 0.389, 0.0411, 0.7368], ["Si", 0.4547, 0.1631, 0.9408], ["O", 0.4672, 0.7138, 0.8859], ["Si", 0.2819, 0.8493, 0.9419], ["O", 0.8243, 0.2666, 0.9077], ["Si", 0.6615, 0.1473, 0.6575], ["O", 0.579, 0.1741, 0.8104], ["O", 0.7293, 0.2193, 0.7457], ["O", 0.1309, 0.7287, 0.8331], ["Al", 0.3783, 0.7893, 0.7299], ["O", 0.4049, 0.1313, 0.7091], ["Al", 0.684, 0.3519, 0.8164], ["O", 0.6791, 0.3013, 0.6467], ["O", 0.6063, 0.3874, 0.8447], ["O", 0.9994, 0.1234, 0.7524], ["Al", 0.3274, 0.4483, 0.7366], ["O", 0.1729, 0.177, 0.9125], ["O", 0.6403, 0.7952, 0.9638], ["Al", 0.6329, 0.1551, 0.8951], ["Al", 0.4519, 0.6217, 0.8067], ["Al", 0.7967, 0.7916, 0.7995], ["O", 0.5041, 0.6452, 0.6568], ["Si", 0.3919, 0.2676, 0.6995], ["O", 0.481, 0.4718, 0.8827], ["Si", 0.1316, 0.5074, 0.764], ["O", 0.8991, 0.4912, 0.8258], ["O", 0.402, 0.109, 0.7679], ["O", 0.8953, 0.9667, 0.7984], ["O", 0.5111, 0.0265, 0.6466], ["O", 0.0702, 0.026, 0.9619], ["Al", 0.6792, 0.6906, 0.6635], ["Si", 0.4875, 0.428, 0.8495], ["Si", 0.9321, 0.0655, 0.7211], ["O", 0.9667, 0.4597, 0.7495], ["O", 0.1629, 0.794, 0.6494], ["Si", 0.4212, 0.8313, 0.8905], ["O", 0.7195, 0.6771, 0.6993], ["Si", 0.914, 0.3154, 0.9389], ["O", 0.3285, 0.3107, 0.8421], ["O", 0.2635, 0.6185, 0.6511], ["O", 0.5342, 0.7833, 0.7393], ["Si", 0.2199, 0.1557, 0.8307], ["O", 0.8617, 0.2821, 0.7955], ["O", 0.4001, 0.7805, 0.6925], ["O", 0.5236, 0.3771, 0.6812], ["O", 0.1903, 0.3144, 0.9616], ["O", 0.9206, 0.1119, 0.8842], ["O", 0.7354, 0.4172, 0.7805], ["O", 0.2602, 0.2058, 0.6777], ["O", 0.0717, 0.3916, 0.9243], ["Si", 0.5875, 0.7102, 0.7599], ["O", 0.6225, 0.7635, 0.7943], ["Si", 0.4215, 0.0723, 0.8015], ["O", 0.5474, 0.1717, 0.9691], ["Si", 0.4872, 0.5945, 0.9016], ["O", 0.373, 0.8505, 0.9697], ["O", 0.2898, 0.7638, 0.9145], ["Si", 0.9863, 0.6628, 0.8144], ["O", 0.7695, 0.0273, 0.7216], ["O", 0.9034, 0.4283, 0.9599], ["O", 0.312, 0.0849, 0.8221], ["O", 0.1244, 0.803, 0.9565], ["O", 0.792, 0.1373, 0.6454], ["Al", 0.0988, 0.8133, 0.7551], ["Si", 0.9722, 0.3925, 0.819], ["O", 0.5261, 0.5598, 0.8295], ["Si", 0.6724, 0.0958, 0.7225], ["O", 0.3336, 0.0078, 0.9321], ["Si", 0.3827, 0.6412, 0.678], ["O", 0.3595, 0.5189, 0.9252], ["O", 0.4498, 0.5563, 0.7678], ["O", 0.3665, 0.321, 0.7298], ["O", 0.0403, 0.685, 0.7815], ["O", 0.5415, 0.9778, 0.9031], ["O", 0.8709, 0.1785, 0.9587], ["O", 0.1051, 0.6197, 0.6961], ["O", 0.989, 0.5192, 0.6459], ["O", 0.7459, 0.7278, 0.7549], ["Al", 0.694, 0.4334, 0.6719], ["O", 0.6654, 0.1573, 0.692], ["Si", 0.6716, 0.6788, 0.9506], ["Si", 0.1104, 0.1806, 0.6671], ["O", 0.1686, 0.3955, 0.7526], ["O", 0.5826, 0.5243, 0.9651], ["O", 0.0177, 0.1715, 0.6955], ["O", 0.1504, 0.1755, 0.801]]}, "structure_after_r2scan": {"lattice_angstrom": [[9.567, 5.524, 0.0], [-9.567, 5.524, 0.0], [0.0, 0.0, 46.09]], "sites_fractional": [["Ga", 0.9961, 0.496, 0.6078], ["Ga", 0.1585, 0.824, 0.611], ["Ga", 0.9728, 0.9783, 0.6153], ["Ga", 0.1572, 0.3237, 0.6096], ["Ga", 0.3269, 0.6609, 0.6107], ["Ga", 0.3215, 0.1583, 0.6041], ["Ga", 0.4956, 0.4981, 0.6047], ["Ga", 0.6715, 0.8324, 0.6093], ["Ga", 0.498, 0.9979, 0.6091], ["Ga", 0.6677, 0.3275, 0.6078], ["Ga", 0.8202, 0.6551, 0.6107], ["Ga", 0.83, 0.1626, 0.6072], ["N", 0.1667, 0.6639, 0.5943], ["N", 0.3267, 0.9931, 0.596], ["N", 0.1589, 0.1601, 0.5946], ["N", 0.3273, 0.4954, 0.5962], ["N", 0.4977, 0.8274, 0.5975], ["N", 0.4958, 0.3282, 0.5968], ["N", 0.6596, 0.6599, 0.5934], ["N", 0.8316, 0.9996, 0.5935], ["N", 0.6616, 0.1624, 0.5929], ["N", 0.8285, 0.4957, 0.5943], ["N", 0.9909, 0.8239, 0.5976], ["N", 0.9965, 0.3305, 0.5944], ["Ga", 0.1669, 0.6667, 0.5527], ["Ga", 0.3322, 0.9974, 0.5527], ["Ga", 0.1635, 0.1654, 0.5528], ["Ga", 0.331, 0.4996, 0.5527], ["Ga", 0.5002, 0.8322, 0.5537], ["Ga", 0.5004, 0.3327, 0.552], ["Ga", 0.6675, 0.6673, 0.5518], ["Ga", 0.8348, 0.0005, 0.5524], ["Ga", 0.6668, 0.166, 0.5518], ["Ga", 0.8335, 0.5006, 0.5525], ["Ga", 0.9987, 0.8332, 0.5544], ["Ga", 0.9993, 0.333, 0.5526], ["N", 0.0, 0.5, 0.5385], ["N", 0.1667, 0.8333, 0.5385], ["N", 0.0, 0.0, 0.5385], ["N", 0.1667, 0.3333, 0.5385], ["N", 0.3333, 0.6667, 0.5385], ["N", 0.3333, 0.1667, 0.5385], ["N", 0.5, 0.5, 0.5385], ["N", 0.6667, 0.8333, 0.5385], ["N", 0.5, 0.0, 0.5385], ["N", 0.6667, 0.3333, 0.5385], ["N", 0.8333, 0.6667, 0.5385], ["N", 0.8333, 0.1667, 0.5385], ["Ga", 0.0, 0.5, 0.4961], ["Ga", 0.1667, 0.8333, 0.4961], ["Ga", 0.0, 0.0, 0.4961], ["Ga", 0.1667, 0.3333, 0.4961], ["Ga", 0.3333, 0.6667, 0.4961], ["Ga", 0.3333, 0.1667, 0.4961], ["Ga", 0.5, 0.5, 0.4961], ["Ga", 0.6667, 0.8333, 0.4961], ["Ga", 0.5, 0.0, 0.4961], ["Ga", 0.6667, 0.3333, 0.4961], ["Ga", 0.8333, 0.6667, 0.4961], ["Ga", 0.8333, 0.1667, 0.4961], ["N", 0.1667, 0.6667, 0.4822], ["N", 0.3333, 1.0, 0.4822], ["N", 0.1667, 0.1667, 0.4822], ["N", 0.3333, 0.5, 0.4822], ["N", 0.5, 0.8333, 0.4822], ["N", 0.5, 0.3333, 0.4822], ["N", 0.6667, 0.6667, 0.4822], ["N", 0.8333, 1.0, 0.4822], ["N", 0.6667, 0.1667, 0.4822], ["N", 0.8333, 0.5, 0.4822], ["N", 0.0, 0.8333, 0.4822], ["N", 1.0, 0.3333, 0.4822], ["Ga", 0.1667, 0.6667, 0.4397], ["Ga", 0.3333, 1.0, 0.4397], ["Ga", 0.1667, 0.1667, 0.4397], ["Ga", 0.3333, 0.5, 0.4397], ["Ga", 0.5, 0.8333, 0.4397], ["Ga", 0.5, 0.3333, 0.4397], ["Ga", 0.6667, 0.6667, 0.4397], ["Ga", 0.8333, 1.0, 0.4397], ["Ga", 0.6667, 0.1667, 0.4397], ["Ga", 0.8333, 0.5, 0.4397], ["Ga", 0.0, 0.8333, 0.4397], ["Ga", 1.0, 0.3333, 0.4397], ["N", 0.0, 0.5, 0.4258], ["N", 0.1667, 0.8333, 0.4258], ["N", 0.0, 0.0, 0.4258], ["N", 0.1667, 0.3333, 0.4258], ["N", 0.3333, 0.6667, 0.4258], ["N", 0.3333, 0.1667, 0.4258], ["N", 0.5, 0.5, 0.4258], ["N", 0.6667, 0.8333, 0.4258], ["N", 0.5, 0.0, 0.4258], ["N", 0.6667, 0.3333, 0.4258], ["N", 0.8333, 0.6667, 0.4258], ["N", 0.8333, 0.1667, 0.4258], ["Ga", 0.0, 0.5, 0.3834], ["Ga", 0.1667, 0.8333, 0.3834], ["Ga", 0.0, 0.0, 0.3834], ["Ga", 0.1667, 0.3333, 0.3834], ["Ga", 0.3333, 0.6667, 0.3834], ["Ga", 0.3333, 0.1667, 0.3834], ["Ga", 0.5, 0.5, 0.3834], ["Ga", 0.6667, 0.8333, 0.3834], ["Ga", 0.5, 0.0, 0.3834], ["Ga", 0.6667, 0.3333, 0.3834], ["Ga", 0.8333, 0.6667, 0.3834], ["Ga", 0.8333, 0.1667, 0.3834], ["N", 0.1667, 0.6667, 0.3695], ["N", 0.3333, 1.0, 0.3695], ["N", 0.1667, 0.1667, 0.3695], ["N", 0.3333, 0.5, 0.3695], ["N", 0.5, 0.8333, 0.3695], ["N", 0.5, 0.3333, 0.3695], ["N", 0.6667, 0.6667, 0.3695], ["N", 0.8333, 1.0, 0.3695], ["N", 0.6667, 0.1667, 0.3695], ["N", 0.8333, 0.5, 0.3695], ["N", 0.0, 0.8333, 0.3695], ["N", 1.0, 0.3333, 0.3695], ["H", 0.3333, 1.0, 0.3473], ["H", 0.1667, 0.1667, 0.3473], ["H", 0.3333, 0.5, 0.3473], ["H", 0.5, 0.8333, 0.3473], ["H", 0.6667, 0.6667, 0.3473], ["H", 0.6667, 0.1667, 0.3473], ["H", 0.8333, 0.5, 0.3473], ["H", 0.0, 0.8333, 0.3473], ["H", 1.0, 0.3333, 0.3473], ["Ga", 0.9958, 0.4984, 0.9964], ["Ga", 0.1694, 0.8349, 0.9991], ["Ga", 0.008, 0.0076, 0.0021], ["Ga", 0.1753, 0.3448, 0.0026], ["Ga", 0.3336, 0.6752, 0.9975], ["Ga", 0.3403, 0.1771, 0.002], ["Ga", 0.5123, 0.5078, 0.002], ["Ga", 0.666, 0.8351, 0.0016], ["Ga", 0.4967, 0.0006, 0.9982], ["Ga", 0.661, 0.3233, 0.9989], ["Ga", 0.8338, 0.6706, 0.0009], ["Ga", 0.8412, 0.1719, 0.9973], ["N", 0.1614, 0.6669, 0.0126], ["N", 0.3317, 0.0058, 0.0132], ["N", 0.1729, 0.1755, 0.0148], ["N", 0.3438, 0.5093, 0.0137], ["N", 0.5003, 0.8357, 0.0144], ["N", 0.5047, 0.3372, 0.0151], ["N", 0.6749, 0.6749, 0.0166], ["N", 0.8389, 0.0051, 0.0126], ["N", 0.6724, 0.1627, 0.0134], ["N", 0.8287, 0.4988, 0.012], ["N", 0.0046, 0.8373, 0.0134], ["N", 0.005, 0.3392, 0.0132], ["Ga", 0.1656, 0.666, 0.0553], ["Ga", 0.3333, 0.0002, 0.0561], ["Ga", 0.1679, 0.1682, 0.0571], ["Ga", 0.3357, 0.5025, 0.0561], ["Ga", 0.4993, 0.8331, 0.0561], ["Ga", 0.5013, 0.3342, 0.0569], ["Ga", 0.6679, 0.6679, 0.0575], ["Ga", 0.8334, 0.0012, 0.0558], ["Ga", 0.6675, 0.1654, 0.0557], ["Ga", 0.8326, 0.4994, 0.0553], ["Ga", 0.0008, 0.8332, 0.0563], ["Ga", 0.9998, 0.3343, 0.0558], ["N", 0.0, 0.5, 0.0702], ["N", 0.1667, 0.8333, 0.0702], ["N", 0.0, 0.0, 0.0702], ["N", 0.1667, 0.3333, 0.0702], ["N", 0.3333, 0.6667, 0.0702], ["N", 0.3333, 0.1667, 0.0702], ["N", 0.5, 0.5, 0.0702], ["N", 0.6667, 0.8333, 0.0702], ["N", 0.5, 0.0, 0.0702], ["N", 0.6667, 0.3333, 0.0702], ["N", 0.8333, 0.6667, 0.0702], ["N", 0.8333, 0.1667, 0.0702], ["Ga", 0.0, 0.5, 0.1127], ["Ga", 0.1667, 0.8333, 0.1127], ["Ga", 0.0, 0.0, 0.1127], ["Ga", 0.1667, 0.3333, 0.1127], ["Ga", 0.3333, 0.6667, 0.1127], ["Ga", 0.3333, 0.1667, 0.1127], ["Ga", 0.5, 0.5, 0.1127], ["Ga", 0.6667, 0.8333, 0.1127], ["Ga", 0.5, 0.0, 0.1127], ["Ga", 0.6667, 0.3333, 0.1127], ["Ga", 0.8333, 0.6667, 0.1127], ["Ga", 0.8333, 0.1667, 0.1127], ["N", 0.1667, 0.6667, 0.1266], ["N", 0.3333, 1.0, 0.1266], ["N", 0.1667, 0.1667, 0.1266], ["N", 0.3333, 0.5, 0.1266], ["N", 0.5, 0.8333, 0.1266], ["N", 0.5, 0.3333, 0.1266], ["N", 0.6667, 0.6667, 0.1266], ["N", 0.8333, 1.0, 0.1266], ["N", 0.6667, 0.1667, 0.1266], ["N", 0.8333, 0.5, 0.1266], ["N", 0.0, 0.8333, 0.1266], ["N", 1.0, 0.3333, 0.1266], ["Ga", 0.1667, 0.6667, 0.169], ["Ga", 0.3333, 1.0, 0.169], ["Ga", 0.1667, 0.1667, 0.169], ["Ga", 0.3333, 0.5, 0.169], ["Ga", 0.5, 0.8333, 0.169], ["Ga", 0.5, 0.3333, 0.169], ["Ga", 0.6667, 0.6667, 0.169], ["Ga", 0.8333, 1.0, 0.169], ["Ga", 0.6667, 0.1667, 0.169], ["Ga", 0.8333, 0.5, 0.169], ["Ga", 0.0, 0.8333, 0.169], ["Ga", 1.0, 0.3333, 0.169], ["N", 0.0, 0.5, 0.1829], ["N", 0.1667, 0.8333, 0.1829], ["N", 0.0, 0.0, 0.1829], ["N", 0.1667, 0.3333, 0.1829], ["N", 0.3333, 0.6667, 0.1829], ["N", 0.3333, 0.1667, 0.1829], ["N", 0.5, 0.5, 0.1829], ["N", 0.6667, 0.8333, 0.1829], ["N", 0.5, 0.0, 0.1829], ["N", 0.6667, 0.3333, 0.1829], ["N", 0.8333, 0.6667, 0.1829], ["N", 0.8333, 0.1667, 0.1829], ["Ga", 0.0, 0.5, 0.2254], ["Ga", 0.1667, 0.8333, 0.2254], ["Ga", 0.0, 0.0, 0.2254], ["Ga", 0.1667, 0.3333, 0.2254], ["Ga", 0.3333, 0.6667, 0.2254], ["Ga", 0.3333, 0.1667, 0.2254], ["Ga", 0.5, 0.5, 0.2254], ["Ga", 0.6667, 0.8333, 0.2254], ["Ga", 0.5, 0.0, 0.2254], ["Ga", 0.6667, 0.3333, 0.2254], ["Ga", 0.8333, 0.6667, 0.2254], ["Ga", 0.8333, 0.1667, 0.2254], ["N", 0.1667, 0.6667, 0.2393], ["N", 0.3333, 1.0, 0.2393], ["N", 0.1667, 0.1667, 0.2393], ["N", 0.3333, 0.5, 0.2393], ["N", 0.5, 0.8333, 0.2393], ["N", 0.5, 0.3333, 0.2393], ["N", 0.6667, 0.6667, 0.2393], ["N", 0.8333, 1.0, 0.2393], ["N", 0.6667, 0.1667, 0.2393], ["N", 0.8333, 0.5, 0.2393], ["N", 0.0, 0.8333, 0.2393], ["N", 1.0, 0.3333, 0.2393], ["H", 0.3333, 1.0, 0.2614], ["H", 0.1667, 0.1667, 0.2614], ["H", 0.3333, 0.5, 0.2614], ["H", 0.5, 0.8333, 0.2614], ["H", 0.6667, 0.6667, 0.2614], ["H", 0.6667, 0.1667, 0.2614], ["H", 0.8333, 0.5, 0.2614], ["H", 0.0, 0.8333, 0.2614], ["H", 1.0, 0.3333, 0.2614], ["O", 0.9409, 0.9304, 0.7182], ["O", 0.2579, 0.6674, 0.7534], ["Al", 0.0265, 0.0522, 0.8886], ["Al", 0.962, 0.5586, 0.7178], ["O", 0.9716, 0.9004, 0.9088], ["O", 0.2728, 0.8903, 0.737], ["O", 0.3706, 0.8941, 0.8006], ["O", 0.2391, 0.5776, 0.9643], ["Si", 0.8504, 0.7673, 0.7247], ["Al", 0.001, 0.8609, 0.9418], ["O", 0.809, 0.465, 0.7014], ["O", 0.8917, 0.7205, 0.8201], ["O", 0.0924, 0.0416, 0.8557], ["O", 0.3661, 0.6723, 0.8226], ["O", 0.6469, 0.6628, 0.9165], ["Si", 0.1851, 0.1818, 0.9456], ["O", 0.0144, 0.3469, 0.8514], ["O", 0.0536, 0.0426, 0.6498], ["Si", 0.8884, 0.2435, 0.8735], ["O", 0.3444, 0.2201, 0.9579], ["Si", 0.8238, 0.3496, 0.772], ["O", 0.0968, 0.9556, 0.7704], ["Si", 0.3184, 0.7866, 0.8281], ["O", 0.8436, 0.7292, 0.9599], ["O", 0.556, 0.2701, 0.9128], ["O", 0.1521, 0.3187, 0.6485], ["Si", 0.0478, 0.062, 0.7821], ["O", 0.7867, 0.8383, 0.6394], ["O", 0.3951, 0.8724, 0.8574], ["O", 0.3584, 0.5374, 0.7024], ["O", 0.1305, 0.4918, 0.7995], ["O", 0.7473, 0.235, 0.8583], ["O", 0.9662, 0.7173, 0.7314], ["Si", 0.1321, 0.6441, 0.6627], ["O", 0.5246, 0.0053, 0.7359], ["Si", 0.2264, 0.4698, 0.94], ["O", 0.7361, 0.5782, 0.6472], ["Si", 0.4019, 0.0515, 0.7386], ["Si", 0.4638, 0.1885, 0.9402], ["O", 0.5014, 0.7542, 0.8898], ["Si", 0.2966, 0.8742, 0.9406], ["O", 0.833, 0.2892, 0.9065], ["Si", 0.6713, 0.1525, 0.659], ["O", 0.5708, 0.1484, 0.8143], ["O", 0.7397, 0.2363, 0.7479], ["O", 0.1536, 0.7337, 0.8351], ["Al", 0.3964, 0.8027, 0.7325], ["O", 0.4224, 0.1426, 0.7108], ["Al", 0.6879, 0.3165, 0.825], ["O", 0.6869, 0.3056, 0.6478], ["O", 0.6033, 0.3626, 0.8517], ["O", 0.024, 0.1376, 0.7543], ["Al", 0.3354, 0.4562, 0.7359], ["O", 0.1633, 0.179, 0.9124], ["O", 0.6427, 0.7941, 0.9632], ["Al", 0.6417, 0.2048, 0.8911], ["Al", 0.4558, 0.6011, 0.8066], ["Al", 0.8144, 0.7943, 0.8], ["O", 0.5244, 0.6696, 0.6576], ["Si", 0.4021, 0.2733, 0.7005], ["O", 0.4962, 0.5137, 0.8752], ["Si", 0.1415, 0.5162, 0.764], ["O", 0.9295, 0.506, 0.8286], ["O", 0.408, 0.1146, 0.7701], ["O", 0.8989, 0.9702, 0.798], ["O", 0.5214, 0.0314, 0.6476], ["O", 0.0703, 0.0325, 0.9621], ["Al", 0.6957, 0.7019, 0.6641], ["Si", 0.4834, 0.406, 0.8498], ["Si", 0.9506, 0.0803, 0.7235], ["O", 0.9718, 0.4695, 0.7525], ["O", 0.1614, 0.7925, 0.6497], ["Si", 0.4483, 0.8675, 0.8893], ["O", 0.7383, 0.6932, 0.6998], ["Si", 0.9218, 0.33, 0.9381], ["O", 0.3262, 0.2756, 0.8524], ["O", 0.2783, 0.633, 0.6525], ["O", 0.5539, 0.8029, 0.7436], ["Si", 0.2166, 0.1378, 0.8344], ["O", 0.8815, 0.2894, 0.7986], ["O", 0.4173, 0.7933, 0.6951], ["O", 0.5329, 0.3851, 0.6821], ["O", 0.1919, 0.3238, 0.9607], ["O", 0.9108, 0.1199, 0.8835], ["O", 0.7359, 0.403, 0.7897], ["O", 0.2711, 0.204, 0.6784], ["O", 0.079, 0.4029, 0.9233], ["Si", 0.5997, 0.7156, 0.762], ["O", 0.6321, 0.7452, 0.7977], ["Si", 0.4166, 0.0598, 0.8027], ["O", 0.5578, 0.1968, 0.9679], ["Si", 0.5001, 0.614, 0.8998], ["O", 0.3846, 0.872, 0.9684], ["O", 0.3132, 0.7985, 0.9125], ["Si", 0.0073, 0.6725, 0.8168], ["O", 0.7902, 0.0483, 0.7251], ["O", 0.9168, 0.4451, 0.9592], ["O", 0.3011, 0.0617, 0.8236], ["O", 0.136, 0.8208, 0.955], ["O", 0.8006, 0.1423, 0.646], ["Al", 0.1135, 0.821, 0.7571], ["Si", 0.9979, 0.408, 0.8204], ["O", 0.4962, 0.4847, 0.8201], ["Si", 0.6879, 0.1111, 0.7251], ["O", 0.3473, 0.0323, 0.9309], ["Si", 0.3998, 0.6576, 0.679], ["O", 0.3637, 0.5216, 0.921], ["O", 0.4563, 0.5625, 0.7664], ["O", 0.3723, 0.3266, 0.7302], ["O", 0.0567, 0.6936, 0.7836], ["O", 0.5618, 0.0254, 0.8982], ["O", 0.8746, 0.1914, 0.9577], ["O", 0.1116, 0.623, 0.697], ["O", 0.0011, 0.516, 0.6466], ["O", 0.7589, 0.7351, 0.7561], ["Al", 0.7027, 0.4392, 0.6729], ["O", 0.6795, 0.1641, 0.6935], ["Si", 0.6746, 0.6771, 0.9505], ["Si", 0.1233, 0.1857, 0.6681], ["O", 0.1731, 0.4051, 0.75], ["O", 0.5836, 0.5239, 0.9654], ["O", 0.0332, 0.1803, 0.6967], ["O", 0.1588, 0.176, 0.805]]}, "definitions": "The barrier for holes is the channel's valence edge less the insulator's, and that for electrons is the insulator's conduction edge less the channel's. By our own rule, the glass's valence edge passes over one filled level for every 20 anions, which in oxides usually puts it 0.2 to 0.7 eV under the highest, and with nitrogen can put it further. Its conduction edge passes over up to as many empty levels that are spread over fewer than ten atoms.", "notes_on_the_results": {"known_limit": "Against 12 measured cases on GaN and SiC, ten of this method's conduction edges were within about 0.8 eV, as often high as low. MgO's was about 3 eV too low, and that of an oxide of Al and Ti 1.5 eV too high. So a change in the barrier for electrons between insulators was no better than predicting none. "}, "run_times": ["r²SCAN and HSE06 on the channel's crystal (4 atoms): 11 s on 16 vCPUs (Intel Xeon).", "melt, quench and vibrations of the glass with PET-MAD, 6 runs (114 atoms): 998 to 3,211 s each on 4 vCPUs (AMD EPYC, Intel Xeon).", "r²SCAN relaxation of the glass in the DFT code, 6 runs (114 atoms): 89 to 119 s each on 16 vCPUs (AMD EPYC).", "levels of the glass in the DFT code, once with HSE06 and twice with dielectric-dependent PBE0, 6 runs (114 atoms): 182 to 553 s each on 16 vCPUs (AMD EPYC).", "melt and quench of the insulator on the channel with PET-MAD, 10 runs (291 atoms): 747 to 2,075 s each on 16 vCPUs (AMD EPYC, Intel Xeon).", "r²SCAN relaxation of the stack in the DFT code, 10 runs (381 atoms): 231 to 730 s each on 16 vCPUs (AMD EPYC)."]}